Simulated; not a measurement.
{"formula": "Mg2C", "space_group": "Fm-3m", "property": "self-trapping of a carrier as a small polaron", "of": {"carrier": "hole"}, "method": {"name": "r²SCAN supercell at one k-point, searched from several distortions in PBEsol, with the carrier's self-interaction avoided by taking its energy from an orbital of the distorted, neutral cell and its forces from a run with a twentieth of it", "program": "VASP 6.6.1, with our DFT code for the permittivities", "known_error": "In 34 cases in oxides and halides, of which only three were free holes, it agreed with measurement on whether a carrier traps itself."}, "notes": ["A starting distortion around a single atom was calculated for C, and for no other element.", "The remaining notes are on the crystal's structure and ground state.", "The gap in r²SCAN is typically 20 to 30% too narrow, by our tests."], "structure": {"cell": {"a": 5.422}, "sites": [["Mg", "8c", 0.25, 0.25, 0.25], ["C", "4a", 0, 0, 0]], "relaxed_in": "r²SCAN", "starting_structure": "a calculated one from the Materials Cloud three-dimensional crystals database, as copied in the data set Massive Atomic Diversity"}, "values": {"trapping_energy_eV": 0.0}, "ground_state": {"method": "r²SCAN", "program": "our DFT code", "energy_above_hull_meV_per_atom": 161, "magnetic_order": "none"}, "notes_on_the_results": {"notes": ["The supercell has 60 atoms, and its images lie 10.1 Å apart. In that cell, at one mean-value k-point, away from Γ, VASP relaxed one starting distortion with PBEsol, in which it never bound the hole, and then that one with r²SCAN. In r²SCAN, at that k-point, the undistorted cell's highest filled orbital is 80% on C and 20% on Mg, counting only what lies within spheres about the atoms.", "No self-trapped hole was found. From the likeliest starting structure it spread too far to count as localised in both functionals, even when the forces that it exerts on the atoms were artificially increased. So the trapping energy is given as 0. A large polaron, wider than the cell, isn't ruled out."]}, "run_times": {"this_property": ["Our DFT code, r²SCAN single point (3 atoms, 6×6×6 k-mesh): 4 s on 4 vCPUs (AMD EPYC).", "Our DFT code, r²SCAN DFPT Γ-point phonons, permittivity and Born charges with their ground state (3 atoms, 7×7×7 k-mesh, further k-points of its own for the field's response): 9 s on 4 vCPUs (AMD EPYC).", "pydefect, finite-size charge corrections, 2 runs: 2 s each on 4 vCPUs (Intel Xeon)."]}}